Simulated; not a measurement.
{"formula": "Ni2InGa2", "space_group": "P-3m1", "property": "Bader charges", "method": {"name": "r²SCAN, with Bader's analysis of the density", "program": "our DFT code", "known_error": "In our tests on over 100 crystals, our DFT code's and VASP's mean charges of an element differed by 0.01 e in the median, and by about 0.3 e at most, in perchlorates, where our DFT code's match a calculation with all the electrons."}, "notes": ["A Bader charge is not an oxidation state: in a salt it's usually smaller, and in an alloy it also counts how the atoms share the space.", "Our own script averages the atoms' charges, and gives any maximum of the density on a bond between two like atoms of a non-metal or metalloid to those atoms.", "Electrons between the atoms, as in an electride, count as an atom's unless the density has a maximum there."], "structure": {"cell": {"a": 4.248, "c": 4.832}, "sites": [["Ni", "2d", "1/3", "2/3", 0.1481], ["In", "1a", 0, 0, 0], ["Ga", "2d", "1/3", "2/3", 0.64]], "relaxed_in": "r²SCAN", "starting_structure": "a calculated one from the Alexandria database"}, "values": {"mean_charges_e": {"Ni": -0.46, "In": 0.47, "Ga": 0.23}, "mean_basin_volumes_Å3": {"Ni": 13.6, "In": 17.1, "Ga": 15.6}}, "ground_state": {"method": "r²SCAN", "program": "our DFT code", "energy_above_hull_meV_per_atom": 69, "magnetic_order": "none"}, "run_times": {"this_property": ["Our DFT code, r²SCAN single point with Bader charges (5 atoms, 1,152 k-points): 12 s on 4 vCPUs (AMD EPYC)."]}}